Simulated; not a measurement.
{"title": "F• breaking the Ge–Ge back bond of (*Ge)(*Si)(*SiF)GeF, on Si₀.₅Ge₀.₅(100)-(2×1), with one F on each dimer atom, at site 5", "sort": "a radical's attack on a back bond", "process": "chemical etching, by neutral molecules or atoms in a vacuum, with no ions, light or solvent", "equation": "(*Ge)(*Si)(*SiF)GeF + F(g) → (*Si)(*SiF)GeF₂ + *Ge•", "notation": "A star marks an atom that is bound to the rest of the solid, a dot a dangling bond, and (g) one molecule or atom in the gas.", "surface": "Si₀.₅Ge₀.₅(100)-(2×1), with one F on each dimer atom. It was made from the H-ended face, with F in place of each H.", "molecules": ["F, fluorine atom"], "series": [{"series": "A radical breaks one of a surface atom's bonds (the surface: Si₀.₅Ge₀.₅(100)-(2×1), with one F on each dimer atom; the site: 5; the bond: to *Ge (a back bond); the atom's end groups: F; the atom's bonds to the solid: 3; the atom that the radical attacks: the reacting one)", "what_changes": "the etchant", "here": "F"}, {"series": "A radical breaks one of a surface atom's bonds (the etchant: F; the surface: Si₀.₅Ge₀.₅(100)-(2×1), with one F on each dimer atom; the site: 5; the atom's end groups: F; the atom's bonds to the solid: 3; the atom that the radical attacks: the reacting one; the kind of bond: one to the solid)", "what_changes": "the bond", "here": "to *Ge (a back bond)"}, {"series": "A radical breaks one of a surface atom's bonds (the etchant: F; the atom's end groups: F; the atom's bonds to the solid: 3; the atom that the radical attacks: the reacting one; the kind of bond: one to the solid)", "what_changes": "the surface and its site, and where an atom has unlike bonds the one that breaks", "here": "Si₀.₅Ge₀.₅(100)-(2×1), with one F on each dimer atom; site 5; (*Ge)(*Si)(*SiF)GeF; bond to *Ge (a back bond)"}, {"series": "A radical breaks one of a surface atom's bonds (the etchant: F; the surface: Si₀.₅Ge₀.₅(100)-(2×1), with one F on each dimer atom; the site: 5; the atom's end groups at first: F; the atom that the radical attacks: the reacting one; the kind of bond: one to the solid; the earlier steps' gas: F₂)", "what_changes": "the number of earlier steps on that atom, and where an atom has unlike bonds the one that breaks", "here": "0, (*Ge)(*Si)(*SiF)GeF, bond to *Ge (a back bond)"}, {"series": "A radical breaks one of a surface atom's bonds (the etchant: X; the surface: Si₀.₅Ge₀.₅(100)-(2×1), with one X on each dimer atom; the site: atom 54, (*Ge)(*Si)(*SiX)GeX; the bond: to *Ge (a back bond); the atom's end groups: X; the atom's bonds to the solid: 3; the atom that the radical attacks: the reacting one)", "what_changes": "the halogen X", "here": "F"}], "method": {"slab": "The slab was cut from the bulk crystal, with 7 atomic layers and an H-capped back. The lowest 2 layers and their H are held. For this record DFT relaxed all but the 32 held atoms of the slab's 80 (Ge₂₈Si₂₈H₁₆F₈), in a periodic cell of 11.07 by 11.07 Å at 90° (1.22 nm²) that is 25 Å high.", "dft": "Plane-wave PAW DFT, with a cutoff of 570 eV (around which the plane waves fade out), a 2×2 mesh of k-points shifted from Γ by 0.5 and 0.5 of a step, Gaussian smearing of 0.01 eV and a dipole correction. Each gas is one molecule in a box, at the same cutoff. Structures were converged on r²SCAN+rVV10's own forces, to 0.03 eV/Å unless a doubt says otherwise, by our optimiser, in which a learned potential only chooses the next point. Each energy is then a single point with a search for lower electronic states, magnetic ones included. The values in HSE06-D3(BJ), rev-vdW-DF2 and RPBE are such single points on r²SCAN+rVV10's structures, and not those methods' own minima or saddles. RPBE has no dispersion term, so can put a state that dispersion binds, as it does a large adsorbed molecule, far too high.", "search": "Paths were searched with the potential PET-MAD (PET-MAD-S 1.6, learned from r²SCAN without spin), with D3(BJ) added. From 1 choice of reacting atoms it relaxed 96 poses with the bonds half made, tried to climb from 4 of them to saddles, and drove the bonds from 26 other starts, and found 24 paths, repeats included. The lowest paths, if any, were then tried in DFT. A lower path, or another reaction altogether, may exist. Any barrier between the gas and the path's start wasn't searched for in DFT. Beside those counts, a second search from 23 new starts, with another learned potential, offered DFT one further path. Paths that begin after some other reaction were refused. That was so for 3 of the first search's tries, so another reaction may come first. The lowest product was also sought by a second search, from new starts. Products with no other broken bond were also sought from every side of the bond. DFT's best path from those searches began with the radical already bound, with its top at -3.05 eV from the reactants apart in r²SCAN+rVV10. In a further try DFT led the etchant to the bond along 5 open lines, which PET-MAD had helped to choose. On a line, one of the etchant's atoms was held near points 0.2 Å apart while the rest relaxed roughly, and was then let go. Saddles were sought freely from the humps of any line that ended as asked. Of 5 starts, 3 gave the step's new bonds with no other change, and 2 took the etchant to another atom or bond. The path that is given came from that try.", "zero_point_terms": "They are harmonic, from the vibrations of 9 atoms at and around the reacting bonds, with all the others held.", "warnings": "The optimiser's points go through the program's interface for dynamics, which can warn of a trajectory's energy whenever the search jumps to an unrelated structure. A real change of electronic state at a given structure shows against its single point, and is then listed as a doubt."}, "known_errors": ["For five abstractions of H from silanes and germane by H or Br atoms in the gas, whose measured activation energies are 0.03 to 0.22 eV, r²SCAN+rVV10 and HSE06-D3(BJ) gave no barrier, and CCSD(T) on r²SCAN+rVV10's paths was 67% too low, so all missed our mark. The highest step of one atom's removal didn't predict the measured activation energies of eight whole etches of Si and SiO₂, and missed our mark. Three of those, all by halogens or their atoms, had a stage for which no path to a stable product was found, and the other five were off by 0.8 eV on average (about 80%).", "In a random 44 steps with a whole barrier, a harder search from another seed moved that by a mean 0.04 eV (3%), and lowered no highest saddle by over 0.05 eV, but in two it found only a barrier 0.3 or 0.5 eV (5 or 48%) higher. Of eight with a partial or stray path, it lowered one by 1.05 eV (75% of those barriers' mean). Of 11 with no barrier, it gave a saddle in one. ", "Energies are electronic ones, extrapolated to no smearing, with no zero-point, thermal or entropy terms and no spin–orbit coupling. They hold for this slab and coverage, and the slab's size wasn't varied for this case."], "doubts": ["Semilocal DFT spreads an unpaired electron too widely, which usually lowers a radical's barriers, and can remove them.", "The alloy is one random arrangement, with each layer half Ge and every dimer Si–Ge, whereas Ge gathers at a real face.", "Some of these results are doubtful; see the notes after them."], "reacting_bonds": {"mechanism_searched": "The radical binds to the reacting Ge atom, and the bond parts. An attack on the bond's other atom is another step.", "site_and_mechanism": "directly", "bonds_to_form": ["Ge54–F81"], "bonds_to_break": ["Ge54–Ge46"]}, "outcome": "No barrier was found along this path. DFT followed it to the reacted state. It starts 0.15 eV below the reactants apart, with the gas's nearest atom 2.9 Å from one of the surface's. The etchant was led in along one line, and was let go 2.0 Å from the atom at which it was aimed. From any point to a later one the energy rose by no more than 0.01 eV. On that line the radical first bound to the bond's other atom, and was led on from there. A free one would probably rest there, and the barrier onward from there isn't given.", "values": [{"quantity": "barrier from the path's start to its end, for a radical that is led past another atom"}, {"quantity": "reaction energy", "definition": "The energy of the path's end less that of the reactants apart. It's negative where the step releases energy. The product is the minimum in which this path ends, and may not be the lowest.", "eV": {"r²SCAN+rVV10": -3.05, "HSE06-D3(BJ)": -2.71, "rev-vdW-DF2": -3.29, "RPBE": -2.78}, "agreement": "The slab's 3 methods with dispersion agree on the sign, and span 0.58 eV, or 19% of r²SCAN+rVV10's value. RPBE, without dispersion, has the same sign as r²SCAN+rVV10.", "zero_point_term_to_add_eV": {"r²SCAN+rVV10": 0.04}}], "notes": ["A separate search over sites and conformers found no product of this equation alone that lies more than 0.05 eV below this path's."], "states": {"about": "All of these are r²SCAN+rVV10's, unless a key names another method. An atom's number is its place in the cell, and a bonded neighbour is any atom within about 1.3 times the sum of the covalent radii, which at a saddle can be a mere contact. Energies count from the surface before the step, with any arriving gas far away. Bader's charges are left out where their basins were doubtful, and on a slab with covalent bonds between like atoms, where their signs can mislead. Löwdin's are on another scale, and are too positive by the electrons that their orbitals miss, as their mean shows. Atoms' moments are Hirshfeld's. A slab's gap and edges are those of the whole thin slab at its k-points, surface states and underside included, so they aren't the material's own. Those points omit Γ, so they can overstate even the slab's gap, and serve only to compare states. The dipole is the whole cell's, and is positive where its positive end is on top.", "in_order": [{"state": "the surface before the step", "is": "a minimum", "lengths_Å": {"Ge54–Ge46": 2.44}, "bonded_neighbours_Å": {"Ge46": "Si53 2.38, Ge54 2.44, Ge33 2.45, Ge38 2.45", "Ge54": "F78 1.74, Si43 2.40, Si55 2.47, Ge46 2.44"}, "loewdin_charges_e": {"Ge46": -0.07, "Ge54": 0.55, "mean of all atoms": 0.04}, "gap_eV": {"r²SCAN+rVV10": 1.4, "HSE06-D3(BJ)": 1.82}, "band_edges_from_the_vacuum_eV": {"r²SCAN+rVV10": {"highest_filled": -7.02, "lowest_empty": -5.61}, "HSE06-D3(BJ)": {"highest_filled": -7.36, "lowest_empty": -5.54}}, "dipole_e_Å": -1.38}, {"state": "the arriving gas", "is": "an atom of F", "bonded_neighbours_Å": {"F81": "none"}, "loewdin_charges_e": {"F81": 0.0, "mean of all atoms": 0.0}, "moments_muB": {"molecule": 1.0, "F81": 1.0}}, {"state": "the path's start", "is": "no minimum, but the outer end of the line along which the etchant was led", "energy_eV": -0.15, "lengths_Å": {"Ge54–F81": 4.39, "Ge54–Ge46": 2.44}}, {"state": "the path's end", "is": "a minimum", "energy_eV": -3.05, "lengths_Å": {"Ge54–F81": 1.74, "Ge54–Ge46": 3.07}, "bonded_neighbours_Å": {"Ge46": "Si53 2.38, Ge38 2.43, Ge33 2.43", "Ge54": "F81 1.74, F78 1.78, Si43 2.44, Si55 2.45", "F81": "Ge54 1.74"}, "loewdin_charges_e": {"Ge46": -0.03, "Ge54": 0.93, "F81": -0.45, "mean of all atoms": 0.04}, "moments_muB": {"cell": 1.0, "Ge46": 0.4}, "gap_eV": {"r²SCAN+rVV10": 0.39, "HSE06-D3(BJ)": 0.72}, "dipole_e_Å": -1.46}]}, "structures": {"about": "Positions in Å of the reacting groups and the atoms that hold them, with the vacuum along +z. The minima and saddles are r²SCAN+rVV10's. The slab is periodic in its plane, so two bonded atoms may be printed a cell apart.", "the path's start": "Ge33 2.73 5.49 12.60; Ge38 -0.01 8.32 12.40; Si43 4.12 9.76 13.83; Ge46 1.30 6.95 13.95; Si53 -0.53 6.03 15.17; Ge54 2.26 8.89 15.07; Si55 0.49 10.62 15.08; F78 2.73 8.52 16.70; F81 2.64 6.46 18.71", "the path's end": "Ge33 2.74 5.47 12.58; Ge38 0.00 8.34 12.39; Si43 4.11 9.74 13.87; Ge46 1.30 6.94 13.89; Si53 -0.50 6.05 15.16; Ge54 2.33 9.35 15.49; Si55 0.33 10.71 15.11; F78 2.94 10.53 16.68; F81 2.33 7.94 16.52"}, "notes_on_the_results": {"doubts": ["The program warned of the electronic state or energy of the path's end (changed spin)."]}, "run_times": ["r²SCAN+rVV10 relaxation, with the learned potential PET-MAD choosing the steps, 5 runs (80 to 81 atoms): 42 to 1,418 s each on 16 vCPUs (AMD EPYC, Intel Xeon).", "r²SCAN+rVV10 single point, with a search for lower electronic states, 11 runs (80 to 81 atoms): 64 to 1,059 s each on 16 vCPUs (AMD EPYC, AMD EPYC 9755, Intel Xeon).", "search for the step's paths with the learned potential PET-MAD and D3(BJ) (81 atoms): 5,630 s on 16 vCPUs (AMD EPYC).", "starts for a second search with the learned potential PET-MAD and D3(BJ) (81 atoms): 125 s on 8 vCPUs (AMD EPYC).", "searches for saddles and their ends with a learned potential, and not DFT (81 atoms): 14 s on one shared H100.", "single points on a second search's paths with the learned potential PET-MAD and D3(BJ) (81 atoms): 24 s on 4 vCPUs (Intel Xeon).", "r²SCAN+rVV10 relaxation of a molecule in the DFT code, with the learned potential PET-MAD choosing the steps (1 atoms): 19 s on 8 vCPUs (AMD EPYC).", "r²SCAN+rVV10 single point of a molecule in the DFT code, with a search for lower electronic states (1 atoms): 22 s on 8 vCPUs (AMD EPYC).", "r²SCAN+rVV10 search for saddles and their ends in the DFT code, with the learned potential PET-MAD choosing the steps (81 atoms): 13,130 s on 16 vCPUs (Intel Xeon).", "search for the lowest product with the learned potential PET-MAD and D3(BJ) (81 atoms): 191 s on 16 vCPUs (Intel Xeon).", "first guesses at the step's saddles with the learned potential PET-MAD and D3(BJ) (81 atoms): 107 s on 16 vCPUs (Intel Xeon).", "relaxations with a learned potential, and not DFT (81 atoms): 16 s on one shared H100.", "checks of the proposed structures with the learned potential PET-MAD and D3(BJ) (81 atoms): 20 s on 8 vCPUs (AMD EPYC).", "rev-vdW-DF2 single point of a molecule in the DFT code, with a search for lower electronic states (1 atoms): 17 s on 8 vCPUs (AMD EPYC).", "RPBE single point of a molecule in the DFT code, with a search for lower electronic states (1 atoms): 8 s on 8 vCPUs (AMD EPYC).", "HSE06-D3(BJ) single point of a molecule in the DFT code, with a search for lower electronic states (1 atoms): 10 s on 8 vCPUs (AMD EPYC).", "rev-vdW-DF2 single point, with a search for lower electronic states, 2 runs (80 to 81 atoms): 61 to 389 s each on 16 vCPUs (AMD EPYC, Intel Xeon).", "RPBE single point, with a search for lower electronic states, 2 runs (80 to 81 atoms): 67 to 243 s each on 16 vCPUs (AMD EPYC).", "HSE06-D3(BJ) single point, with a search for lower electronic states (80 atoms): 24 s on one H200.", "rev-vdW-DF2 single points on 4 structures in the DFT code, with a search for lower electronic states (81 atoms): 790 s on 16 vCPUs (Intel Xeon).", "RPBE single points on 4 structures in the DFT code, with a search for lower electronic states (81 atoms): 651 s on 16 vCPUs (AMD EPYC).", "HSE06-D3(BJ) single points on 4 structures in the DFT code, with a search for lower electronic states (81 atoms): 83 s on one H100.", "r²SCAN+rVV10 force constants by finite differences in the DFT code, 6 runs (80 to 81 atoms): 1,337 to 3,570 s each on 16 vCPUs (AMD EPYC, Intel Xeon).", "r²SCAN+rVV10 force constants by finite differences in the DFT code (1 atoms): 24 s on 8 vCPUs (AMD EPYC).", "search for open lines to the bond with the learned potential PET-MAD and D3(BJ) (81 atoms): 724 s on 16 vCPUs (AMD EPYC).", "r²SCAN+rVV10 search for a direct attack in the DFT code, with the learned potential PET-MAD choosing the steps, 5 runs (81 atoms): 2,037 to 10,802 s each on 16 vCPUs (AMD EPYC, Intel Xeon).", "search for an intact product with the learned potential PET-MAD and D3(BJ) (81 atoms): 327 s on 16 vCPUs (AMD EPYC).", "HSE06-D3(BJ) single point, with a search for lower electronic states (81 atoms): 23 s on one H100."]}